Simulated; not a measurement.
{"formula": "Ag4Au4Bi", "space_group": "I4/mmm", "property": "plasma frequency and Fermi velocity", "method": {"name": "r²SCAN", "program": "The DFT code and BoltzTraP2 26.3.1", "known_error": "In our tests on 28 metals, its plasma frequencies missed the measured ones by 13% in the median and were mostly too high, most of all in the magnets Fe and FeSn, at 1.7 and 2.6 times the measured."}, "notes": ["BoltzTraP2 interpolated the bands from 780 irreducible k-points. The sums over the Fermi surface are at 300 K, without spin–orbit coupling. The plasma frequency is Drude's, unscreened. All electrons are taken to have one mean free path λ, which isn't calculated. Correlations that make electrons heavier are left out."], "values": {"plasma_frequency_eV": 5.85, "rms_fermi_velocity_1e5_m_per_s": 9.21, "resistivity_times_mean_free_path_1e-16_ohm_m2": 13.8, "lowest_plasma_frequency_eV": 5.81, "highest_plasma_frequency_eV": 5.91, "resistivity_times_mean_free_path_along_best_axis_1e-16_ohm_m2": 12.8, "resistivity_times_mean_free_path_along_worst_axis_1e-16_ohm_m2": 14.3}, "structure": {"cell": {"a": 8.852, "c": 4.305}, "sites": [["Ag", "8h", 0.3259, 0.3259, 0], ["Au", "8i", 0.3388, 0, 0], ["Bi", "2a", 0, 0, 0]], "relaxed_in": "r²SCAN", "starting_structure": "a calculated one from the Alexandria database"}, "ground_state": {"method": "r²SCAN", "program": "dft", "energy_above_hull_meV_per_atom": 78, "magnetic_order": "none"}, "notes_on_the_results": {"notes": ["The plasma frequency is 5.81 eV in the ab plane and 5.91 along c, with a root mean square of 5.85. On their own k-mesh, these sums have 0.29 states per eV and atom at the Fermi level.", "The resistivity times λ is 14.3 × 10⁻¹⁶ Ω m² in the ab plane and 12.8 along c, with a harmonic mean of 13.8."]}, "run_times": {"this_property": ["r²SCAN single point with band energies (9 atoms, 320 k-points, bands at 78 k-points): 33 s on 4 vCPUs (Intel Xeon).", "r²SCAN single point with band energies, 6 runs (9 atoms, 320 k-points): from 12 s (bands at 780 k-points) to 29 s (bands at 320 k-points) on 16 vCPUs, summing to 2.1 min.", "BoltzTraP2, band interpolation and Boltzmann transport, 4 runs (9 atoms, 5 bands): from 8 s (120 irreducible k-points) to 11 s (780 irreducible k-points) on 4 vCPUs (AMD EPYC), summing to 37 s.", "Together these used 38 vCPU-minutes."]}}